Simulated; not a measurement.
{"formula": "YbAl3CmO7", "space_group": "Cmm2", "property": "orbital make-up of the electronic states", "method": {"name": "r²SCAN, with Löwdin's projections of the states", "program": "our DFT code", "known_error": "In our tests on 61 crystals, our DFT code and VASP agreed within 0.05 eV on a centre and 1 point on a share nine times in ten, but another choice of orbitals often changes a share by 10 to 60% of itself, and typically moves a centre by 0.1 eV, or by 0.3 for an early metal's d and 0.7 for a metal's p."}, "notes": ["Our DFT code projects the states on free atoms' orbitals, made orthogonal by Löwdin's method, and our own script averages over energy, so counts and shares are approximate.", "A shell's centre is the mean energy of the middle 80% of its filled states, over all its element's atoms, and its marks are the means around their 10% and 90% points. Its count includes its share of the bonds, so a formally empty shell has one too.", "What a shell has below the lowest energy that is counted, as in the 2s bands of N, O and F, is left out, so its count can be short.", "Energies are from the Fermi level, and states are counted down to −12 eV. A shell may have gaps between its marks, so its centre is a mean and needn't be a level. Weight in a distant band can pull a mark far out, and the centre too.", "In reality the 5f states of Cm are much changed by spin–orbit coupling and by correlation, which are left out, so their figures are only a rough guide.", "Densities of states are of both spins, and are converged to about 5%, except beside narrow peaks and in dips. Those at the Fermi level are averaged over about 0.1 eV, so beside a steep edge they take in its tail.", "The rest of the states lies in shells that aren't named, such as most elements' outer s, or in no orbital, as between the atoms. Most metals' empty p shells aren't projected on, so their neighbours' counts and shares take in part of that weight.", "The d shells of Yb and Cm are wide enough to take in part of the neighbours' states, so their weight in the filled states and at the Fermi level can be too high.", "These states are calculated without spin–orbit coupling, which would split Yb 4f.", "The remaining notes are on the crystal's structure and ground state.", "Nearly all the compounds of Cm from which the hull is built are copies of like elements' compounds, so a missing competing phase is likelier than usual.", "r²SCAN binds trivalent Yb too weakly, by about 0.6 eV for each Yb atom beyond its usual error, and divalent YbCl₂ by 0.4, in our tests against measurement.", "r²SCAN can choose the wrong magnetic order in a metal."], "caution": "The crystal's structure or ground state is in some doubt; see the notes after the results.", "structure": {"cell": {"a": 10.89, "b": 11.041, "c": 5.1}, "sites": [["Yb", "4d", 0.1594, 0, 0], ["Al", "4c", 0.25, 0.25, 0.48], ["Al", "4d", 0.3541, 0, 0.4441], ["Al", "4e", 0, 0.1421, 0.5249], ["Cm", "4e", 0, 0.3373, 0.9739], ["O", "2a", 0, 0, 0.6704], ["O", "2b", 0, 0.5, 0.2999], ["O", "4d", 0.3619, 0, 0.7843], ["O", "4e", 0, 0.1432, 0.1855], ["O", "8f", 0.1237, 0.2165, 0.6805], ["O", "8f", 0.2126, 0.375, 0.284]], "relaxed_in": "r²SCAN", "starting_structure": "a guess, made by putting other elements into another crystal's structure, with its cell estimated from like compounds, by learned potentials and a fit to DFT's volumes"}, "values": {"filled_shells": {"Yb 5d": {"electrons_per_atom": 0.8, "centre_eV": -6.94, "lower_mark_eV": -9.0, "upper_mark_eV": -5.3}, "Yb 4f": {"electrons_per_atom": 13.8, "centre_eV": -0.2, "lower_mark_eV": -0.3, "upper_mark_eV": -0.1}, "Al 3p": {"electrons_per_atom": 0.7, "centre_eV": -7.87, "lower_mark_eV": -9.2, "upper_mark_eV": -6.3}, "Cm 6d": {"electrons_per_atom": 1.1, "centre_eV": -7.11, "lower_mark_eV": -9.1, "upper_mark_eV": -5.4}, "Cm 5f": {"electrons_per_atom": 7.1, "centre_eV": -4.8, "lower_mark_eV": -6.1, "upper_mark_eV": -4.4}, "O 2p": {"electrons_per_atom": 5.1, "centre_eV": -6.86, "lower_mark_eV": -9.0, "upper_mark_eV": -5.4}}, "states_at_the_fermi_level_per_eV_per_atom": null, "mean_states_per_eV_per_atom_in_ranges_from_the_fermi_level": {"−1.5 to 0 eV": 0.78, "−0.3 to 0 eV": 3.7, "0 to 0.3 eV": null, "0 to 1.5 eV": 0.47}, "shares_at_the_fermi_level_percent": {"Yb 4f": 96, "Cm 5f": 1, "O 2p": 1, "the rest": 1}, "states_at_the_fermi_level_per_eV_per_atom_of_its_element": null}, "ground_state": {"method": "r²SCAN", "program": "our DFT code", "energy_above_hull_meV_per_atom": 24, "magnetic_order": "antiferromagnetic"}, "notes_on_the_results": {"notes": ["No value is given for the states at the Fermi level, since the states vary too steeply with energy there for an average to describe them.", "No mean is given from 0 to 0.3 eV, since so many states lie near the range's far end that the table's steps of 0.05 eV, with a slight error in the Fermi level, could change it by over a tenth.", "Within 1.5 eV of the Fermi level the density of states, per eV and atom and averaged over about 0.1 eV, is highest (4.53) at −0.20 eV. It stays above half of that from −0.33 to −0.08 eV. Unaveraged, it is under 0.002, as in a gap or a very light band, from about −4.28 to −0.38 eV.", "The remaining notes are on the crystal's structure and ground state.", "r²SCAN puts ytterbium's filled 4f states too high, which often closes a gap. In that functional the crystal's electrons nearly fill whole bands, so the real one may well be a semiconductor."]}, "run_times": {"this_property": ["Our DFT code, r²SCAN single point with density of states (48 atoms, 105 k-points, 585-point k-mesh for the density of states, spin-polarised): 36 min on 16 vCPUs (Intel Xeon)."]}}